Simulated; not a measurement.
{"formula": "CdCr2S4", "space_group": "Fd-3m", "property": "relaxed structure and ground state", "method": {"name": "LAK", "program": "VASP 6.6.1", "in_general": "The crystal is relaxed with density functional theory in VASP, a plane-wave PAW code, using LAK, a meta-GGA functional, with spin. DFT starts from a learned potential's guess (PET-MAD or PET-OMat) where that lies near the starting structure, and from the starting structure too where the guess goes far. A few collinear magnetic orders are tried wherever a moment survives, and the relaxation keeps the starting symmetry unless such an order lowers it. All this is at 0 K, for perfectly ordered crystals, without zero-point energy, spin–orbit coupling, a Hubbard U or long-range dispersion forces. VASP gives the energies, forces and stresses, and our own optimiser moves the atoms and the cell, with the stress corrected for the finite cutoff."}, "structure": {"origin_choice": 2, "cell": {"a": 10.425}, "sites": [["Cd", "8a", 0.125, 0.125, 0.125], ["Cr", "16d", 0.5, 0.5, 0.5], ["S", "32e", 0.2653, 0.2653, 0.2653]], "relaxed_in": "LAK", "starting_structure": "a measured one from the Crystallography Open Database", "before_relaxation": {"space_group": "Fd-3m", "origin_choice": 2, "cell": {"a": 10.217}, "sites": [["Cd", "8a", 0.125, 0.125, 0.125], ["Cr", "16d", 0.5, 0.5, 0.5], ["S", "32e", 0.2643, 0.2643, 0.2643]]}}, "values": {"volume_Å3_per_atom": 20.23, "density_g_per_cm3": 4.04, "formation_energy_eV_per_atom": -1.072, "band_gap_eV": 1.74, "least_direct_gap_eV": 1.83, "magnetic_order": "ferromagnetic", "net_spin_moment_μB_per_formula_unit": 6.0, "largest_atomic_spin_moment_μB": 2.85}, "measured": ["Measured at an unlisted temperature: a = 10.217 Å (Physik (Berlin) 180, 244, 1992; COD 1541138). The relaxed volume is 6.2% larger. In the measured cell, the relaxed fractional coordinates put every atom within 0.02 Å of its measured place."], "notes_on_the_results": {"notes": ["Relaxed CdCr₂S₄: space group Fd-3m, 14 atoms in the primitive cell, 20.23 Å³ per atom, 4.04 g/cm³", "Neighbours: Cd has 4 S at 2.53 Å [CdS₄ tetrahedron]. Cr has 6 S at 2.46 Å [CrS₆ octahedron, angles 82 to 98°]. S has 3 Cr at 2.46 Å and 1 Cd at 2.53 Å. The shortest Cr–Cr distance is 3.69 Å.", "Formation energy: −1.072 eV per atom, from hcp Cd (space group P6_3/mmc), antiferromagnetic bcc Cr (space group Im-3m) and orthorhombic S₈ (space group Fddd).", "Magnetism: ferromagnetic, with a net moment of 6.00 μB per formula unit (μ₀M = 0.494 T). The moments within atomic spheres, whose radii are about 0.4 of each atom's shortest bond and so grow with it, are Cr 2.85, S −0.07 μB.", "This is the lowest state found from six collinear starts. On the structure relaxed from parallel spins, rougher runs with fewer k-points give the states these energies in meV per Cr, by the share of Cr–Cr pairs that are opposed: parallel, 0; 1/4 at 3.69 Å and half at 6.38 Å, +10.5; 1/3 at 3.69 Å and 2/3 at 6.38 Å, +12.7; 2/3 at 3.69 Å and 1/3 at 6.38 Å, +32. With the full k-points, and relaxed only where that promised a gain, the best other state lies 11.1 meV per Cr higher. The list leaves out further states, from +39 up.", "Band gap (LAK): 1.74 eV, from the top of the valence bands at Γ in the majority spin to the bottom of the conduction bands at Γ in the other. The least direct gap within one spin is 1.83 eV, at Γ."]}, "run_times": {"this_calculation": ["VASP, LAK single point, 9 runs: from 2.7 min (14 atoms, 16 k-points, spin-polarised, light settings) to 13 min (28 atoms, 16 k-points, spin-polarised, light settings) on 4 vCPUs (AMD EPYC), summing to 63 min.", "VASP, LAK single point (28 atoms, 32 k-points, spin-polarised): 15 min on 16 vCPUs (AMD EPYC).", "The learned potential PET-OMat, finite-difference Hessian to precondition DFT's relaxation (14 atoms): 9 s on 4 vCPUs (AMD EPYC).", "VASP, LAK relaxation (14 atoms, 16 k-points, spin-polarised, 4 steps): 4.9 min on 16 vCPUs (AMD EPYC).", "VASP, LAK single point with band energies (14 atoms, 4×4×4 k-mesh, bands at 22 k-points, spin-polarised): 7.7 min on 16 vCPUs (AMD EPYC).", "Together these used 12 vCPU-hours."]}}